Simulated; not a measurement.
{"formula": "HfB2O5", "space_group": "P2_1/c", "property": "Raman spectrum", "method": {"name": "harmonic modes at Γ, from force constants, Born charges and Raman tensors by perturbation theory in r²SCAN, with Placzek's formula for a powder's areas at 532 nm and 300 K, off resonance", "program": "The DFT code, with our own scripts for the modes, their symmetries and their areas", "known_error": "In our tests on 40 insulators, half of 110 measured Raman lines were met within 1.4%, and nine in ten within 7%; the line of largest area was the one that is measured strongest in 8 of 10 crystals (whose spectra we took from memory), and no efficiency was set against a measured one."}, "notes": ["Strongest means of largest area. Widths aren't calculated, and a narrow line may stand taller.", "Only a few kinds of bond are examined in naming a mode's motion, so it may also stretch others.", "The values leave out spin–orbit coupling.", "The remaining notes are on the crystal's structure and ground state.", "The gap in r²SCAN is typically 20 to 30% too narrow, by our tests."], "caution": "Some of these results are doubtful; see the notes after them.", "values": {"lines_allowed_by_symmetry": 48, "strongest_line_cm-1": 922, "strongest_line_percent_of_area": 7, "strongest_line_efficiency_1e-9_per_cm_per_sr": 11, "total_efficiency_1e-9_per_cm_per_sr": 160, "lines": [{"frequency_cm-1": 114, "symmetry": "Ag", "area_percent_of_strongest": 16, "kinetic_energy_and_motion": "Hf 91%"}, {"frequency_cm-1": 121, "symmetry": "Ag", "area_percent_of_strongest": 6, "kinetic_energy_and_motion": "Hf 96%"}, {"frequency_cm-1": 124, "symmetry": "Bg", "area_percent_of_strongest": 5, "kinetic_energy_and_motion": "Hf 91%"}, {"frequency_cm-1": 174, "symmetry": "Ag", "area_percent_of_strongest": 12, "kinetic_energy_and_motion": "Hf 89%"}, {"frequency_cm-1": 179, "symmetry": "Bg", "area_percent_of_strongest": 12, "kinetic_energy_and_motion": "Hf 89%"}, {"frequency_cm-1": 191, "symmetry": "Bg", "area_percent_of_strongest": "<1", "kinetic_energy_and_motion": "Hf 91%"}, {"frequency_cm-1": 228, "symmetry": "Ag", "area_percent_of_strongest": 78, "kinetic_energy_and_motion": "O 82%"}, {"frequency_cm-1": 233, "symmetry": "Bg", "area_percent_of_strongest": 2, "kinetic_energy_and_motion": "O 86%"}, {"frequency_cm-1": 287, "symmetry": "Bg", "area_percent_of_strongest": 12, "kinetic_energy_and_motion": "O 87%"}, {"frequency_cm-1": 303, "symmetry": "Ag", "area_percent_of_strongest": 9, "kinetic_energy_and_motion": "O 77%, B 16%"}, {"frequency_cm-1": 304, "symmetry": "Bg", "area_percent_of_strongest": 8, "kinetic_energy_and_motion": "O 83%"}, {"frequency_cm-1": 310, "symmetry": "Ag", "area_percent_of_strongest": 78, "kinetic_energy_and_motion": "O 83%, B 17%"}, {"frequency_cm-1": 326, "symmetry": "Ag", "area_percent_of_strongest": 28, "kinetic_energy_and_motion": "O 92%"}, {"frequency_cm-1": 351, "symmetry": "Ag", "area_percent_of_strongest": 69, "kinetic_energy_and_motion": "O 84%"}, {"frequency_cm-1": 391, "symmetry": "Bg", "area_percent_of_strongest": 12, "kinetic_energy_and_motion": "O 89%"}, {"frequency_cm-1": 426, "symmetry": "Ag", "area_percent_of_strongest": 41, "kinetic_energy_and_motion": "O 95%"}, {"frequency_cm-1": 430, "symmetry": "Bg", "area_percent_of_strongest": 34, "kinetic_energy_and_motion": "O 90%"}, {"frequency_cm-1": 449, "symmetry": "Ag", "area_percent_of_strongest": 9, "kinetic_energy_and_motion": "O 92%"}, {"frequency_cm-1": 461, "symmetry": "Bg", "area_percent_of_strongest": 24, "kinetic_energy_and_motion": "O 80%, B 19%"}, {"frequency_cm-1": 480, "symmetry": "Ag", "area_percent_of_strongest": 39, "kinetic_energy_and_motion": "O 87%"}, {"frequency_cm-1": 485, "symmetry": "Bg", "area_percent_of_strongest": 74, "kinetic_energy_and_motion": "O 82%, B 17%"}, {"frequency_cm-1": 518, "symmetry": "Bg", "area_percent_of_strongest": 12, "kinetic_energy_and_motion": "O 87%"}, {"frequency_cm-1": 529, "symmetry": "Ag", "area_percent_of_strongest": 51, "kinetic_energy_and_motion": "O 85%, B 15%"}, {"frequency_cm-1": 535, "symmetry": "Bg", "area_percent_of_strongest": 7, "kinetic_energy_and_motion": "O 85%"}, {"frequency_cm-1": 580, "symmetry": "Ag", "area_percent_of_strongest": 57, "kinetic_energy_and_motion": "O 91%"}, {"frequency_cm-1": 592, "symmetry": "Bg", "area_percent_of_strongest": 5, "kinetic_energy_and_motion": "O 72%, B 27%"}, {"frequency_cm-1": 646, "symmetry": "Ag", "area_percent_of_strongest": 23, "kinetic_energy_and_motion": "O 88%"}, {"frequency_cm-1": 661, "symmetry": "Bg", "area_percent_of_strongest": 1, "kinetic_energy_and_motion": "O 95%"}, {"frequency_cm-1": 705, "symmetry": "Ag", "area_percent_of_strongest": 13, "kinetic_energy_and_motion": "O 75%, B 24%"}, {"frequency_cm-1": 711, "symmetry": "Bg", "area_percent_of_strongest": 7, "kinetic_energy_and_motion": "O 77%, B 23%"}, {"frequency_cm-1": 728, "symmetry": "Bg", "area_percent_of_strongest": 8, "kinetic_energy_and_motion": "O 74%, B 25%"}, {"frequency_cm-1": 742, "symmetry": "Ag", "area_percent_of_strongest": 10, "kinetic_energy_and_motion": "O 75%, B 25%"}, {"frequency_cm-1": 776, "symmetry": "Ag", "area_percent_of_strongest": 22, "kinetic_energy_and_motion": "O 57%, B 43%; stretches B–O"}, {"frequency_cm-1": 800, "symmetry": "Bg", "area_percent_of_strongest": 22, "kinetic_energy_and_motion": "O 73%, B 27%"}, {"frequency_cm-1": 827, "symmetry": "Bg", "area_percent_of_strongest": 1, "kinetic_energy_and_motion": "O 84%, B 16%"}, {"frequency_cm-1": 842, "symmetry": "Ag", "area_percent_of_strongest": 6, "kinetic_energy_and_motion": "O 81%, B 19%"}, {"frequency_cm-1": 922, "symmetry": "Bg", "area_percent_of_strongest": 100, "kinetic_energy_and_motion": "B 60%, O 39%; stretches B–O"}, {"frequency_cm-1": 937, "symmetry": "Ag", "area_percent_of_strongest": 88, "kinetic_energy_and_motion": "B 65%, O 35%; stretches B–O"}, {"frequency_cm-1": 957, "symmetry": "Ag", "area_percent_of_strongest": 37, "kinetic_energy_and_motion": "O 52%, B 48%; stretches B–O"}, {"frequency_cm-1": 961, "symmetry": "Bg", "area_percent_of_strongest": 2, "kinetic_energy_and_motion": "O 50%, B 50%; stretches B–O"}, {"frequency_cm-1": 1002, "symmetry": "Ag", "area_percent_of_strongest": 35, "kinetic_energy_and_motion": "O 50%, B 50%; stretches B–O"}, {"frequency_cm-1": 1033, "symmetry": "Bg", "area_percent_of_strongest": 28, "kinetic_energy_and_motion": "B 62%, O 38%; stretches B–O"}, {"frequency_cm-1": 1040, "symmetry": "Ag", "area_percent_of_strongest": 39, "kinetic_energy_and_motion": "B 65%, O 35%; stretches B–O"}, {"frequency_cm-1": 1049, "symmetry": "Ag", "area_percent_of_strongest": 93, "kinetic_energy_and_motion": "B 63%, O 36%; stretches B–O"}, {"frequency_cm-1": 1060, "symmetry": "Bg", "area_percent_of_strongest": 31, "kinetic_energy_and_motion": "B 62%, O 38%; stretches B–O"}, {"frequency_cm-1": 1098, "symmetry": "Ag", "area_percent_of_strongest": 92, "kinetic_energy_and_motion": "B 72%, O 28%; stretches B–O"}, {"frequency_cm-1": 1116, "symmetry": "Bg", "area_percent_of_strongest": 70, "kinetic_energy_and_motion": "B 63%, O 37%; stretches B–O"}, {"frequency_cm-1": 1121, "symmetry": "Bg", "area_percent_of_strongest": 3, "kinetic_energy_and_motion": "B 73%, O 27%; stretches B–O"}], "optical_modes_by_where_symmetry_allows_them": {"Raman": "24Ag + 24Bg", "infrared": "23Au + 22Bu"}, "mean_electronic_permittivity": 3.78}, "structure": {"cell": {"a": 4.384, "b": 6.906, "c": 8.97, "beta": 90.72}, "sites": [["Hf", "4e", 0.0012, 0.1123, 0.1707], ["B", "4e", 0.4643, 0.0869, 0.6664], ["B", "4e", 0.4727, 0.7293, 0.5764], ["O", "4e", 0.2132, 0.5903, 0.8206], ["O", "4e", 0.2315, 0.5971, 0.532], ["O", "4e", 0.3051, 0.1551, 0.8082], ["O", "4e", 0.3294, 0.6047, 0.1503], ["O", "4e", 0.3471, 0.2217, 0.5547]], "relaxed_in": "r²SCAN", "starting_structure": "a calculated one from the Materials Project"}, "ground_state": {"method": "r²SCAN", "program": "dft", "energy_above_hull_meV_per_atom": 0, "magnetic_order": "none"}, "notes_on_the_results": {"notes": ["The line at 1049 cm⁻¹ is 93% as strong as the strongest, so a small error could make them change places.", "In the vibration at 922 cm⁻¹, with the largest move of an atom taken as 0.1 Å, the first-order changes of length include −0.14 to +0.14 Å for B–O (1.42 to 1.53 Å long, and changing most at 1.50) and −0.03 to +0.03 Å for Hf–O (2.08 to 2.42 Å long, and changing most at 2.18).", "For the three strongest lines, the sites with at least 15% of the kinetic energy are: B2 (42%), O3 (20%) and B1 (18%) in the Bg line at 922 cm⁻¹; B2 (38%), B1 (25%) and O5 (18%) in the Ag line at 1049 cm⁻¹; B1 (65%) and O1 (17%) in the Ag line at 1098 cm⁻¹. An element's sites are numbered in the structure's order.", "A separate calculation of its harmonic spectrum, by frozen waves, found no imaginary mode at its own wavevectors."]}, "run_times": {"this_property": ["r²SCAN DFPT Γ-point phonons, permittivity and Born charges with their ground state (32 atoms, 36 k-points, further k-points of its own for the field's response): 97 s on 16 vCPUs (AMD EPYC).", "r²SCAN DFPT Raman tensors and χ⁽²⁾ with their ground state (32 atoms, 24 k-points, further k-points of its own for the field's response): 69 s on 16 vCPUs (AMD EPYC).", "Together these used 44 vCPU-minutes."]}}